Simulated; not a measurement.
{"formula": "La3YO6", "space_group": "Ia-3", "property": "point defect", "of": {"defect": "Y on La's site"}, "method": {"name": "r²SCAN supercell at one k-point, searched from several starting structures in PBEsol, relaxed in VASP, given its energies by single points in our DFT code, corrected for its size, and set against HSE06's band edges, with VASP's changes of energy in a larger supercell of 160 atoms", "program": "VASP 6.6.1 for the supercells' structures, with our DFT code for their energies, our DFT code for the band edges and the permittivity, and pydefect 0.10.1 for the correction", "known_error": "This sort of defect wasn't checked systematically, but donors' levels deeper than 0.1 eV were 0.4 eV from measured ones on average, and anion vacancies' 0.6 eV, and localised holes were up to 0.8 eV too deep; formation energies were 0.5 eV off for Schottky and Frenkel pairs, nearly all in halides, and a like calculation of neutral oxygen vacancies was 0.8 eV off; those tests had no larger supercell. All those tests but the oxygen vacancies' had VASP's energies for the supercells, and not our DFT code's. The cells weren't relaxed again in our DFT code, which would usually change the energies only slightly. A capture's relaxation and emission peak are more sensitive to that."}, "notes": ["The remaining notes are on the crystal's structure and ground state.", "The gap in r²SCAN is typically 20 to 30% too narrow, by our tests."], "caution": "Some of these results are doubtful; see the notes after them.", "structure": {"cell": {"a": 11.192}, "sites": [["La", "24d", 0.2815, 0, 0.25], ["Y", "8a", 0, 0, 0], ["O", "48e", 0.0954, 0.1343, 0.6266]], "relaxed_in": "r²SCAN", "starting_structure": "an ordered model of a disordered alloy, made by putting other elements into a structure from the Materials Project or the Crystallography Open Database and relaxing it with the learned potential PET-OMat"}, "values": {"host_band_gap_eV": 4.52, "stable_charges": [2, 1, 0], "transition_levels": [{"charges": "+2/+1", "above_valence_band_eV": 0.34, "below_conduction_band_eV": 4.18}, {"charges": "+1/0", "above_valence_band_eV": 0.53, "below_conduction_band_eV": 3.99, "kind": "hole localised at the defect"}], "formation_energy_with_fermi_level_at_valence_band_top_eV": {"+2": -0.75, "+1": -0.41, "0": 0.13}, "formation_energy_with_fermi_level_in_mid_gap_eV": 0.13, "growth_for_these_energies": {"favours_the_defect": "most", "chemical_potentials_from_elements_at_0_K_eV": {"Y": -0.47, "La": 0.0}, "in_equilibrium_with": ["the phases into which the crystal would decompose, in its place", "solid La₂O₃ from the Materials Project", "solid Y₂O₃ from the Materials Project"]}, "unpaired_electrons": {"+2": 0, "+1": 1, "0": 0}, "capture_of_a_carrier": {"charge_before": 1, "captures": "electron", "zero_phonon_line_eV": 3.99, "relaxation_energy_eV": 0.98, "mean_phonon_energy_meV": 45, "huang_rhys_factor": 22.0, "classical_barrier_to_nonradiative_capture_eV": 2.32, "emission_peak_if_radiative_eV": 3.01, "emission_width_at_300_K_eV": 0.59}}, "ground_state": {"method": "r²SCAN", "program": "our DFT code", "energy_above_hull_meV_per_atom": 23, "magnetic_order": "none"}, "notes_on_the_results": {"notes": ["Charges from +2 to −2 were calculated, in a supercell of 80 atoms whose images lie 11.2 Å apart. There, at one mean-value k-point, away from Γ, VASP relaxed 29 defect structures with PBEsol, and then, with r²SCAN, the best at each charge that the defect held. A relaxation stops, often at its first step in the second functional, once it is predicted to gain under 4 meV more in the first or 8 meV in the second, and that gain is counted. One that runs out of steps may have up to 50 meV left. The size correction (after Kumagai and Oba) uses a static permittivity of 16.4.", "Aligned by the mean electrostatic potential, HSE06's valence-band top lies 0.69 eV below r²SCAN's, and its conduction-band bottom 0.33 eV above r²SCAN's, whose gap is 3.50 eV with the supercell's settings. Unless it is said below, a deep level stays put while those edges move, so its depth changes by that edge's shift.", "The formation energies and levels are from single points in our DFT code with r²SCAN, at the same k-point, on the structures that VASP relaxed: the perfect cell's and the defect's at charges of +2 and 0, and also as the trapped hole distorts it. The elements' energies are our DFT code's too, as the chemical potentials are. The structures, the spins, the orbitals that decide which states count, the changes in the larger supercell and the relaxation that follows a capture are VASP's. So are r²SCAN's own gap and band edges above, and the energy by which the perfect crystal traps a carrier, which therefore compares only roughly with the energies here.", "With r²SCAN, VASP also relaxed the states that are stable or nearly so in a larger supercell, of 160 atoms whose images lie 15.8 Å apart, and corrected them likewise. That changed their energies by +0.01 eV at +2, −0.02 eV at +1 with the hole trapped and −0.01 eV at 0. The results include those changes, while the structures, the relaxation that follows a capture and any other state's energy are the first cell's. Counting from the valence-band top, the first cell alone gave (+2/+1) at 0.38 eV; (+1/0) at 0.52 eV.", "At the level (+1/0) the hole is localised on a pair of O that were 3.18 Å apart. Its energy is taken from the orbital that it empties, in the distorted cell with that orbital filled, since r²SCAN would spread it out, and moves with the valence-band top from r²SCAN to HSE06.", "At a charge of 0, it has 6 O at 2.31 to 2.35 Å, where La had 6 O at 2.41 to 2.46 Å. At a charge of +2, it has 6 O at 2.23 to 2.30 Å, where La had 6 O at 2.41 to 2.46 Å, and lies 0.3 Å off the site, and 2 O atoms have moved 0.9 Å off their sites, and two O have formed a bond of 1.51 Å. At a charge of +1 the defect has the localised hole. It is shared by two O, which close from 3.18 to 2.87 Å and hold 57% and 24% of its orbital.", "These energies put the crystal 23 meV per atom above its competing phases of other formulas, which is within the functional's error, so it is taken as level with them, which narrows the chemical potentials' range or fixes them.", "At a charge of +1 the defect can capture an electron from the conduction-band bottom, which frees 3.99 eV. The atoms then move, by 2.6 amu^½ Å in mass-weighted distance, and give 0.98 eV to phonons, so the emission peaks at 3.01 eV. Of that relaxation, 0.31 eV is the correction for the cell's size, mostly for the ions' polarisation beyond it. The motion and its forces are only those within the cell. By the forces that set off that motion, the phonons' mean energy is 45 meV, and so the Huang–Rhys factor is 22. That makes the band 0.49 eV wide at half its height in the cold, and 0.59 eV at 300 K. The two states' parabolas cross 2.3 eV up, which is the classical barrier to capture without light. Any error in HSE06's gap passes into these energies. Stiff modes rule the phonons' mean energy, so the Huang–Rhys factor is a lower bound. In our tests in GaN, this method's emission peaks were 0.15 to 0.9 eV too low.", "Much of the conduction-band bottom lies on La, whose 4f levels r²SCAN misplaces, so the defect's levels are less sure than usual.", "By this method a hole also traps itself in the perfect crystal, by 0.32 eV, so no more than the rest of its depth binds it to the defect.", "O₂ is taken as no richer than at 1000 K and 1 bar, and all else is at 0 K. With the Fermi level less than 0.41 eV above the valence-band top its energy is below zero, so it would form until it had pushed the Fermi level back.", "By this method, the last hole at a charge of +2 is bound hardly more deeply, if at all, than one that traps itself in the perfect crystal, which gains 0.32 eV with its self-interaction avoided. So it may belong or pass to the host, and that charge may not be stable. The charge +1 is stable by only 0.09 eV, which is within this method's error, so it may not be stable at all. An electron that might trap itself beside it wasn't sought. This Y has no valence electron left to give once the defect's charge is 0, so at +2 the further holes are on the host's atoms. Only the nearest neighbours are listed, so longer bonds may be left out. Where Y has a partly filled d shell, its levels are less sure, since r²SCAN misplaces such a shell. HSE06 often makes so wide a gap too narrow, by a few tenths of an eV or, in the widest, by over 2 eV, so levels may lie further from one edge or both than is given, and one just inside the true gap may be missed. The edges' error also passes into the formation energies of charged states, and of those with a shallow or localised carrier.", "The remaining notes are on the crystal's structure and ground state.", "Another structure of this formula, one built by analogy in space group R-3, lies 20 meV per atom below the crystal."]}, "run_times": {"this_property": ["Our DFT code, r²SCAN single point (40 atoms, 3×3×3 k-mesh): 16 s on 4 vCPUs (AMD EPYC).", "Our DFT code, HSE06 single point with band energies (40 atoms, 2×2×2 k-mesh, bands at 1 k-point): 2.9 min on 16 vCPUs (AMD EPYC).", "Our DFT code, r²SCAN single point with band energies (40 atoms, 3×3×3 k-mesh, bands at 4 k-points): 8 s on 16 vCPUs (AMD EPYC).", "Our DFT code, r²SCAN DFPT Γ-point phonons, permittivity and Born charges with their ground state (40 atoms, 3×3×3 k-mesh, further k-points of its own for the field's response): 2.1 min on 16 vCPUs (AMD EPYC).", "pydefect, finite-size charge corrections, 36 runs: 2 to 11 s each on 4 vCPUs (AMD EPYC), summing to 2.3 min.", "Our DFT code, r²SCAN single point, 4 runs (80 atoms, 1 k-point): from 51 s to 82 s on 4 vCPUs (Intel Xeon), summing to 4.0 min.", "Our DFT code, r²SCAN single point with band energies (40 atoms, 3×3×3 k-mesh, bands at 12 k-points): 54 s on 4 vCPUs (Intel Xeon).", "Its runs, timed or not, include those on the perfect crystal, and any on an element, but not those behind its hull of competing phases."]}}